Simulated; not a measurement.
{"formula": "Y4Ni3RuSi4", "space_group": "P-4m2", "property": "plasma frequency and Fermi velocity", "method": {"name": "r²SCAN", "program": "The DFT code and BoltzTraP2 26.3.1", "known_error": "In our tests on 28 metals, its plasma frequencies missed the measured ones by 13% in the median and were mostly too high, most of all in the magnets Fe and FeSn, at 1.7 and 2.6 times the measured."}, "notes": ["BoltzTraP2 interpolated the bands from 110 irreducible k-points. The sums over the Fermi surface are at 300 K, without spin–orbit coupling. The plasma frequency is Drude's, unscreened. All electrons are taken to have one mean free path λ, which isn't calculated. Correlations that make electrons heavier are left out.", "These are the figures of the magnetic order that is given, and can change much with that order."], "caution": "The crystal's structure or ground state is in some doubt; see the notes after the results.", "values": {"plasma_frequency_eV": 2.85, "rms_fermi_velocity_1e5_m_per_s": 2.91, "resistivity_times_mean_free_path_1e-16_ohm_m2": 18.7, "lowest_plasma_frequency_eV": 1.93, "highest_plasma_frequency_eV": 3.22, "resistivity_times_mean_free_path_along_best_axis_1e-16_ohm_m2": 14.7, "resistivity_times_mean_free_path_along_worst_axis_1e-16_ohm_m2": 41.5, "spin_polarisation_of_current_percent": 30}, "structure": {"cell": {"a": 4.008, "c": 13.39}, "sites": [["Y", "2g", 0, 0.5, 0.1559], ["Y", "2g", 0, 0.5, 0.6673], ["Ni", "1a", 0, 0, 0], ["Ni", "1b", 0.5, 0.5, 0], ["Ni", "1c", 0.5, 0.5, 0.5], ["Ru", "1d", 0, 0, 0.5], ["Si", "2g", 0, 0.5, 0.401], ["Si", "2g", 0, 0.5, 0.9083]], "relaxed_in": "r²SCAN", "starting_structure": "a calculated one, made by putting other elements into a structure from the Materials Project or the Crystallography Open Database and relaxing it with the learned potential PET-OMat"}, "ground_state": {"method": "r²SCAN", "program": "dft", "energy_above_hull_meV_per_atom": 33, "magnetic_order": "ferromagnetic", "kind_of_order_is_decided_in_this_method": false}, "notes_on_the_results": {"notes": ["The plasma frequency is 3.22 eV in the ab plane and 1.93 along c, with a root mean square of 2.85.", "The resistivity times λ is 14.7 × 10⁻¹⁶ Ω m² in the ab plane and 41.5 along c, with a harmonic mean of 18.7.", "The mean plasma frequency is 2.30 eV for the majority spin and 1.69 eV for the minority spin, which add in squares. In these sums the two spins have 0.41 and 0.25 states per eV and atom, with root-mean-square velocities of 2.97 and 2.80 × 10⁵ m/s. With one relaxation time, the current's spin polarisation is 30%, in favour of the majority spin.", "The remaining notes are on the crystal's structure and ground state.", "The magnetic order is undecided, since a rougher run with opposed spins, which are slight within the atomic spheres, ended near or below parallel spins and wasn't followed up. DFT often gives a metal weak moments that the real one lacks, so this one's may not be real."]}, "run_times": {"this_property": ["r²SCAN single point with band energies, 3 runs (12 atoms, 432 k-points, spin-polarised): from 23 s (bands at 50 k-points) to 74 s (bands at 320 k-points) on 16 vCPUs (AMD EPYC), summing to 2.2 min.", "BoltzTraP2, band interpolation and Boltzmann transport, 2 runs (12 atoms): 3 s (19 bands, 50 irreducible k-points) and 4 s (20 bands, 110 irreducible k-points) on 4 vCPUs (AMD EPYC).", "Together these used 35 vCPU-minutes."]}}